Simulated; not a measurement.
{"material": "amorphous SiO₂/largely crystalline HfO₂ with an oxide layer of 50% Al and 50% Mg, at 3.6×10¹⁴ cations/cm²", "family": "thinner and thicker dipole layers between amorphous silica and largely crystalline hafnia", "design": {"dopant": "Mg", "codopant": "Al", "share": 50, "cations": 4}, "added_cations_1e14_per_cm2": {"Al": 1.81, "Mg": 1.81}, "method": "Learned potentials made this structure. NEP89 quenched the two films, and PET-MAD relaxed them, and then, with every mass set to 25 u, melted the middle of the stack at 5000 K, held it at 3200 K for 4.5 ps, cooled it to 1400 K in 9 ps and then to 100 K, and relaxed it. r²SCAN at 500 eV (PAW, Γ point, dipole correction) then relaxed it for up to 12 steps, towards 0.12 eV/Å. Atoms tagged 0 stayed where the potentials put them, and those tagged 2 moved as one body. The undoped stacks' and crystalline oxides' values were calculated beforehand in the DFT code, with the same PAW files. A threshold shift is the vacuum step of a blank, which is the same stack with a layer of HfO₂, less this stack's. The blank's layer has as many cations as this one. What HSE06 adds to the blank is taken from a blank with eight. No cell was tested for whether bonds still join the silica to the hafnia.", "check_against_measurements": "At this dose the method failed its check. With La, Al and Y, mean shifts from the blank were 0.165 V off, where predicting no shift gives 0.166, though the three came out in the measured order. From the stack with no layer, which wasn't the check's zero, they were 0.05 V off. The measured values were interpolated or scaled from other doses, and the other elements and quantities are unchecked at this one. Measured with Al alone, in other stacks: +40 mV for each 10¹⁴/cm² (Suarez-Segovia et al., IEEE Electron Device Letters), and +0.12 V for 0.56 nm of its oxide (Zheng et al., IEEE Transactions on Electron Devices, 2022). Measured with Mg alone, in other stacks: −0.2 V (Ritzenthaler et al., ICICDT 2015) and −0.5 V (Sato et al., VLSI Symposium 2008), both at unknown doses.", "limits": "There is no silicon channel, gate metal or fixed charge, and the layer was put at the interface by hand. The potentials have no explicit long-range electrostatics. PET-MAD's energies favour large dipoles more than r²SCAN's do, so it probably exaggerates differences between layers. The slab's free faces can set its gap. The melt's height is fixed by an assumed volume for each oxide, which the added thickness mostly repeats.", "note": "This is one small glass. Its step scatters from glass to glass by 0.6 to 1.2 V, depending on the layer, so only the mean of many is a prediction. A state's shares are as the DFT code divides it among the atoms, and another division would give other shares.", "zero_of_the_shifts": "The blank only adds HfO₂ to HfO₂, which should shift nothing, yet its vacuum step lies 0.21 ± 0.05 V from that of the stack with no layer, for an unknown cause. So the zero of these shifts is unsure by about that much, and those from the blank were mostly more negative than the measured ones. This layer's mean shift is negative from the blank and positive from the stack with no layer, so the calculation doesn't show which way it moves a threshold.", "threshold_shift_of_all_cells_V": {"mean": -0.054, "standard_error": 0.075, "cells": 126, "mean_from_the_stack_with_no_layer": 0.156}, "r2SCAN": {"vacuum_step_hafnia_less_silica_eV": -1.813, "slab_gap_eV": 4.052, "highest_filled_state_shares": {"Si": 0.04, "O": 0.96, "Hf": 0.0, "Mg": 0.01, "Al": 0.0}, "lowest_empty_state_shares": {"Si": 0.0, "O": 0.4, "Hf": 0.6, "Mg": 0.0, "Al": 0.0}, "threshold_shift_V": 0.411, "largest_force_left_eV_per_angstrom": 0.065, "dopants": {"Al": {"effective_coordination_number": 3.92, "oxygen_bond_angstrom": 1.747, "share_of_its_oxygens_on_Si": 0.86, "share_of_its_oxygens_on_Hf": 0.29}, "Mg": {"effective_coordination_number": 4.21, "oxygen_bond_angstrom": 2.029, "share_of_its_oxygens_on_Si": 0.62, "share_of_its_oxygens_on_Hf": 0.38}}, "Si_O_Si_bridges": 42, "oxygens_on_one_Si": 12, "O_O_bonds": 0}, "structure_from_the_learned_potentials": {"cell_angstrom": [10.5, 10.5, 27.0], "elements": "Si O O Si Si Si Si O O Si Si O Si O O O O O O Si O O Si O O O O Si O Si O Si O O O O O O Si O O O Si O Si O Si Si O Si O Si Si O O Si O O O O O O O Si O Si O O O O O O O O O Hf Hf Hf O O O Hf O Hf O Hf O Hf Hf Hf O O O Hf O O Hf Hf O O Hf Hf O O O Hf O O Hf O O Hf O O O O O Hf Hf O O Hf O O Hf O O Hf Hf O O O O O O O O O O O Hf O O O O O Mg Al Al O O O Mg", "tags": "000110000011010101110110011001011111011101001111100011011110010010101010121212222212222122112112112121211122111211212122112212222111211211211122111111111", "positions_angstrom": [[0.76, 0.581, 5.842], [4.452, 4.374, 8.008], [8.65, 3.185, 6.731], [3.993, 3.301, 11.958], [9.744, 5.506, 10.122], [4.683, 7.5, 6.542], [5.706, 1.906, 5.935], [0.191, 9.733, 6.549], [2.17, 0.05, 5.19], [8.631, 1.666, 6.142], [7.06, 6.89, 10.692], [4.155, 7.66, 10.669], [9.533, 9.768, 7.692], [2.676, 4.201, 15.591], [4.379, 6.017, 5.929], [0.134, 5.05, 11.371], [1.183, 1.844, 6.768], [2.377, 10.463, 12.056], [8.325, 5.92, 10.917], [8.687, 0.332, 12.81], [5.341, 3.475, 5.67], [6.007, 10.402, 9.306], [5.482, 5.391, 13.144], [3.704, 10.429, 7.445], [3.813, 7.754, 7.898], [5.038, 9.973, 11.666], [10.216, 6.869, 9.35], [9.352, 4.511, 7.335], [2.787, 3.875, 6.031], [2.669, 4.804, 14.063], [4.206, 8.718, 5.551], [8.845, 2.928, 14.68], [10.194, 9.635, 9.164], [7.444, 7.02, 16.07], [10.089, 10.275, 16.251], [7.563, 0.461, 11.59], [7.197, 1.58, 5.392], [7.098, 8.499, 10.979], [3.223, 4.367, 9.093], [6.082, 6.481, 12.029], [8.646, 0.603, 7.385], [3.768, 3.715, 10.446], [1.56, 3.396, 6.979], [2.054, 3.38, 8.524], [3.228, 7.42, 9.402], [2.743, 3.709, 12.892], [0.346, 8.304, 9.882], [3.745, 0.48, 11.36], [1.901, 8.347, 9.492], [7.62, 7.162, 7.69], [9.89, 1.242, 5.149], [4.726, 0.668, 8.475], [6.487, 10.005, 10.809], [4.23, 1.754, 12.188], [8.622, 8.436, 7.687], [1.128, 0.126, 13.149], [6.86, 6.778, 9.098], [3.736, 0.894, 9.779], [5.382, 3.964, 12.45], [9.582, 4.357, 8.931], [0.354, 4.46, 6.7], [0.077, 8.337, 11.436], [4.675, 0.869, 5.215], [4.265, 4.461, 6.384], [10.244, 0.475, 12.31], [3.661, 10.243, 5.82], [2.7, 5.858, 9.326], [8.454, 5.859, 7.106], [1.142, 5.403, 14.104], [5.608, 1.663, 7.552], [8.5, 1.526, 13.929], [6.298, 7.531, 6.803], [4.9, 5.139, 18.188], [6.574, 1.616, 21.849], [4.845, 0.004, 16.208], [5.136, 1.615, 20.323], [6.158, 1.57, 16.607], [10.392, 5.11, 20.319], [6.249, 10.364, 20.036], [9.019, 5.109, 21.787], [3.723, 6.87, 19.843], [10.386, 1.614, 20.32], [9.118, 4.092, 13.671], [5.134, 8.616, 20.329], [3.721, 10.368, 19.84], [7.722, 10.363, 21.421], [8.981, 3.354, 19.836], [3.501, 6.922, 17.762], [7.724, 6.862, 21.421], [7.725, 3.359, 21.419], [2.144, 10.202, 16.21], [2.3, 8.614, 18.079], [3.763, 8.62, 21.801], [0.99, 5.331, 16.393], [3.947, 5.826, 13.649], [8.974, 6.864, 19.836], [3.5, 10.371, 17.714], [8.682, 10.326, 17.725], [1.322, 8.615, 21.848], [10.184, 4.953, 18.031], [2.472, 6.864, 21.425], [8.871, 3.287, 17.718], [6.258, 3.363, 20.028], [10.159, 1.644, 18.106], [7.569, 8.623, 17.922], [3.619, 3.493, 17.653], [1.008, 3.362, 20.028], [6.58, 5.11, 21.849], [0.898, 1.326, 16.198], [7.578, 1.667, 18.035], [2.147, 6.971, 16.175], [2.474, 3.362, 21.422], [7.665, 3.07, 15.835], [4.822, 8.698, 18.1], [1.001, 6.864, 20.035], [4.907, 6.855, 16.338], [0.999, 10.365, 20.034], [8.707, 6.926, 17.686], [2.47, 10.366, 21.425], [9.015, 8.614, 21.791], [5.861, 8.378, 14.252], [6.055, 8.71, 16.243], [3.765, 1.615, 21.797], [3.73, 3.361, 19.84], [6.157, 5.268, 16.403], [6.25, 6.865, 20.037], [1.328, 5.112, 21.848], [10.386, 8.615, 20.321], [5.141, 5.112, 20.324], [10.152, 6.901, 16.257], [10.112, 3.068, 15.856], [10.106, 8.604, 18.183], [8.971, 10.365, 19.834], [7.659, 5.047, 17.735], [4.841, 1.637, 18.199], [6.575, 8.614, 21.851], [2.394, 1.884, 17.446], [5.154, 3.394, 16.275], [1.322, 1.618, 21.849], [6.499, 5.42, 14.357], [0.917, 8.614, 16.556], [2.339, 5.11, 17.922], [3.768, 5.113, 21.793], [9.015, 1.609, 21.794], [9.372, 6.826, 13.466], [0.879, 9.173, 13.917], [7.565, 7.312, 14.084], [10.043, 8.371, 13.047], [10.159, 5.323, 13.03], [1.291, 1.312, 14.236], [7.325, 10.429, 16.17], [8.584, 9.332, 13.42], [4.844, 8.138, 12.479]]}, "structure_after_r2SCAN": {"cell_angstrom": [10.5, 10.5, 27.0], "elements": "Si O O Si Si Si Si O O Si Si O Si O O O O O O Si O O Si O O O O Si O Si O Si O O O O O O Si O O O Si O Si O Si Si O Si O Si Si O O Si O O O O O O O Si O Si O O O O O O O O O Hf Hf Hf O O O Hf O Hf O Hf O Hf Hf Hf O O O Hf O O Hf Hf O O Hf Hf O O O Hf O O Hf O O Hf O O O O O Hf Hf O O Hf O O Hf O O Hf Hf O O O O O O O O O O O Hf O O O O O Mg Al Al O O O Mg", "tags": "000110000011010101110110011001011111011101001111100011011110010010101010121212222212222122112112112121211122111211212122112212222111211211211122111111111", "positions_angstrom": [[0.76, 0.581, 5.842], [4.452, 4.374, 8.008], [8.65, 3.185, 6.731], [4.112, 3.323, 11.897], [9.817, 5.556, 10.041], [4.683, 7.5, 6.542], [5.706, 1.906, 5.935], [0.191, 9.733, 6.549], [2.17, 0.05, 5.19], [8.631, 1.666, 6.142], [7.16, 6.933, 10.623], [4.071, 7.747, 10.665], [9.533, 9.768, 7.692], [2.766, 4.381, 15.399], [4.379, 6.017, 5.929], [0.311, 5.173, 11.224], [1.183, 1.844, 6.768], [2.49, 10.488, 12.007], [8.426, 5.977, 10.882], [8.787, 0.448, 12.64], [5.341, 3.475, 5.67], [6.021, 10.373, 9.238], [5.591, 5.479, 12.982], [3.704, 10.429, 7.445], [3.813, 7.754, 7.898], [5.146, 10.011, 11.605], [10.219, 6.928, 9.258], [9.352, 4.511, 7.335], [2.787, 3.875, 6.031], [2.77, 4.948, 13.861], [4.206, 8.718, 5.551], [8.982, 3.121, 14.396], [10.169, 9.674, 9.172], [7.609, 7.316, 15.816], [10.275, 10.635, 15.986], [7.649, 0.532, 11.44], [7.197, 1.58, 5.392], [7.236, 8.546, 10.876], [3.23, 4.367, 9.083], [6.095, 6.546, 11.836], [8.646, 0.603, 7.385], [3.876, 3.689, 10.381], [1.56, 3.396, 6.979], [2.054, 3.38, 8.524], [3.206, 7.434, 9.377], [2.842, 3.792, 12.768], [0.377, 8.34, 9.813], [3.857, 0.517, 11.342], [1.896, 8.383, 9.339], [7.62, 7.162, 7.69], [9.89, 1.242, 5.149], [4.726, 0.668, 8.475], [6.572, 10.03, 10.723], [4.341, 1.783, 12.193], [8.622, 8.436, 7.687], [1.215, 0.275, 13.015], [6.862, 6.746, 9.071], [3.785, 0.951, 9.78], [5.492, 4.003, 12.404], [9.582, 4.357, 8.931], [0.354, 4.46, 6.7], [0.247, 8.354, 11.385], [4.675, 0.869, 5.215], [4.265, 4.461, 6.384], [10.346, 0.52, 12.128], [3.661, 10.243, 5.82], [2.715, 5.857, 9.354], [8.454, 5.859, 7.106], [1.272, 5.601, 13.892], [5.608, 1.663, 7.552], [8.633, 1.691, 13.701], [6.298, 7.531, 6.803], [5.101, 5.45, 17.906], [6.786, 1.953, 21.542], [5.02, 0.326, 15.894], [5.348, 1.952, 20.016], [6.339, 1.888, 16.297], [10.604, 5.448, 20.012], [6.46, 10.701, 19.729], [9.231, 5.446, 21.48], [3.935, 7.208, 19.537], [10.598, 1.952, 20.013], [9.218, 4.232, 13.328], [5.346, 8.953, 20.022], [3.933, 10.705, 19.534], [7.934, 10.7, 21.114], [9.193, 3.692, 19.529], [3.68, 7.266, 17.47], [7.936, 7.2, 21.114], [7.937, 3.697, 21.112], [2.331, 10.552, 15.914], [2.503, 8.956, 17.759], [3.975, 8.957, 21.494], [1.176, 5.677, 16.151], [4.061, 5.946, 13.466], [9.186, 7.202, 19.53], [3.692, 10.714, 17.409], [8.864, 10.646, 17.434], [1.534, 8.952, 21.541], [10.386, 5.271, 17.738], [2.684, 7.202, 21.119], [9.049, 3.596, 17.418], [6.469, 3.7, 19.721], [10.37, 1.989, 17.824], [7.764, 8.94, 17.64], [3.797, 3.813, 17.369], [1.22, 3.7, 19.721], [6.792, 5.448, 21.542], [1.086, 1.67, 15.961], [7.769, 1.991, 17.735], [2.336, 7.292, 15.872], [2.685, 3.7, 21.115], [7.813, 3.343, 15.538], [5.03, 9.032, 17.802], [1.213, 7.202, 19.728], [5.079, 7.159, 16.066], [1.211, 10.703, 19.728], [8.904, 7.255, 17.397], [2.681, 10.703, 21.118], [9.227, 8.952, 21.484], [5.98, 8.591, 14.016], [6.235, 9.025, 15.974], [3.976, 1.952, 21.49], [3.942, 3.698, 19.533], [6.336, 5.579, 16.175], [6.461, 7.203, 19.731], [1.54, 5.449, 21.541], [10.598, 8.953, 20.014], [5.353, 5.449, 20.017], [10.337, 7.239, 15.977], [10.242, 3.319, 15.55], [10.301, 8.941, 17.88], [9.183, 10.703, 19.527], [7.873, 5.349, 17.456], [5.056, 1.958, 17.898], [6.787, 8.951, 21.544], [2.6, 2.176, 17.228], [5.313, 3.721, 15.985], [1.534, 1.955, 21.543], [6.651, 5.639, 14.14], [1.109, 8.956, 16.229], [2.545, 5.462, 17.654], [3.98, 5.451, 21.486], [9.227, 1.947, 21.487], [9.473, 6.963, 13.342], [0.958, 9.348, 13.862], [7.664, 7.524, 13.841], [10.154, 8.503, 12.961], [10.276, 5.501, 12.84], [1.37, 1.55, 13.974], [7.502, 10.734, 15.894], [8.69, 9.465, 13.301], [4.813, 8.19, 12.407]]}, "run_times": ["melt and quench of 2 cells with the learned potential PET-MAD, 64 runs (153 atoms): 1,910 to 5,342 s each on 4 vCPUs (AMD EPYC, Intel Xeon).", "r²SCAN relaxation, 128 runs (153 atoms): 105 to 599 s each on 16 vCPUs (AMD EPYC, Intel Xeon).", "HSE06 single point, 3 runs (153 atoms): 315 to 392 s each on 16 vCPUs (AMD EPYC)."]}